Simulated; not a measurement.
{"formula": "Co2Al5", "space_group": "P6_3/mmc", "property": "dilute substitutional solute", "of": {"solute": "W"}, "method": {"name": "r²SCAN supercell, relaxed in a fixed cell and corrected for its strain", "program": "dft", "known_error": "In pure non-magnetic metals, plain r²SCAN missed 22 measured heats of solution by 0.13 eV on average and up to 0.5, 32 changes of volume by 0.6 Å³ and up to 3.8, with transition metals' the worst, and 18 bindings with a vacancy by 0.07 eV and up to 0.2, and all three heats at saturation were 0.3 to 0.7 eV too high; no compound was checked."}, "notes": ["One atom of W took the place of one of Co or Al in a supercell of 84 atoms that repeats every 10.7 Å, and the atoms were relaxed in the fixed cell. Each of five unlike sites was calculated.", "An element's sites are numbered in the order in which the structure lists them."], "structure": {"cell": {"a": 7.613, "c": 7.52}, "sites": [["Co", "2c", "1/3", "2/3", 0.25], ["Co", "6h", 0.8731, 0.7462, 0.25], ["Al", "2a", 0, 0, 0], ["Al", "6h", 0.5318, 0.0636, 0.25], ["Al", "12k", 0.1938, 0.3876, 0.061]], "relaxed_in": "r²SCAN", "starting_structure": "a measured one from the Crystallography Open Database"}, "values": {"replaces": "Co", "site": ["Co", "6h", 0.8731, 0.7462, 0.25], "heat_of_solution_from_its_element_eV": 0.94, "chemical_potential_of_the_replaced_atom_for_that_heat_from_its_element_eV": -1.24, "heat_of_solution_at_saturation_eV": 1.45, "change_of_volume_Å3_per_solute_atom": 10.8}, "ground_state": {"method": "r²SCAN", "program": "dft", "energy_above_hull_meV_per_atom": 0, "magnetic_order": "none"}, "notes_on_the_results": {"notes": ["Its heat of solution on Co2 is 0.94 eV, counted from bcc W (space group Im-3m). That is for the growth of the host that favours the solute most, with a chemical potential, counted from the element at 0 K, of −1.24 eV for Co, in equilibrium with solid CoAl₃ (structure by analogy). The heat would be 1.57 eV on Al1, 1.60 eV on Al3, 1.70 eV on Al2 and 2.92 eV on Co1, in the growth that favours each. So those differences needn't be site preferences. The W prefers the site of Co2 to that of Al1 by 0.80 eV where the host is grown poorest in Co, and the site of Co2 to that of Al1 by 0.23 eV where it is poorest in Al. At saturation the heat on Co2 is 1.45 eV, with chemical potentials, counted from the elements at 0 K, of −0.10 eV for W and −0.84 eV for Co, in equilibrium with solid CoAl from the Materials Project and solid W₃Al₈ (structure by analogy). That heat depends on how stable solid W₃Al₈ really is, for which only a predicted structure was used. The higher the heat at saturation, the less dissolves.", "With the W on Co2, relaxing moves the nearest atoms: 10 Al by 0.04 to 0.14 Å outwards. The W ends 0.14 Å off the site, and as nearest neighbours has 10 Al at 2.55 to 2.72 Å and 2 Co at 2.76 Å. By the cell's stress and the host's bulk modulus, each atom of W would swell the crystal by 10.8 Å³, or 80% of a mean atom's volume. For the fixed cell's strain, 0.03 eV has been taken off its energy there. For a large misfit, larger cells changed the heats by up to 0.2 eV in our three tests, and may change them by more. The W has next to no moment.", "On Al1 the W would change the volume by +4.6 Å³, has next to no moment, and has 6 Co at 2.52 Å and 6 Al at 2.63 Å. On Al3 it would change the volume by +1.6 Å³, has a moment of 0.16 μB, and has 4 Co at 2.31 to 2.77 Å and 5 Al at 2.70 to 2.74 Å. On Al2 it would change the volume by −0.6 Å³, has next to no moment, and has 3 Co at 2.42 to 2.82 Å and 10 Al at 2.77 to 2.90 Å. On Co1 it would change the volume by +14.9 Å³, has next to no moment, and has 9 Al at 2.40 to 2.79 Å.", "No site between the atoms was calculated. Each cell was relaxed again after the W had been pushed 0.3 Å off its place, so that no symmetry could hold it. That lowered the cell's energy by 0.08 eV for the lone W on Co1, and the results above are for that form. A lower form may still have been missed. Zero-point motion and the entropy of vibrations are left out."]}, "run_times": {"this_property": ["Choice of a supercell: 1 s on 16 vCPUs (AMD EPYC).", "r²SCAN single point, 15 runs: from 35 s (84 atoms, 3×3×3 k-mesh, spin-polarised) to 9.4 min (84 atoms, 175 k-points, spin-polarised) on 16 vCPUs (AMD EPYC), summing to 41 min.", "r²SCAN relaxation in a fixed cell, 17 runs (84 atoms, 3×3×3 k-mesh): from 28 s (4 steps) to 3.9 min (spin-polarised, 4 steps) on 16 vCPUs (AMD EPYC), summing to 27 min.", "Together these used 18 vCPU-hours.", "Its runs, timed or not, include those on the perfect crystal, but not any shared ones behind its elements' energies and its competing phases."]}}